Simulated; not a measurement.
{"material": "amorphous Ga₀.₈Ge₀.₂O₁.₆ on Si", "family": "amorphous insulators on silicon, germanium and other cubic channels", "design": {"channel": "Si", "host": "Ga", "guest": "Ge", "share": 0.2, "nitrogen": 0}, "what": "one periodic stack of amorphous Ga₀.₈Ge₀.₂O₁.₆ and Si(001), with two interfaces", "formula": "Ga40Ge10O96Si88", "method": "A stack is periodic, with two abrupt interfaces on Si(001), and has no native oxide, interlayer, hydrogen or fixed charge. The insulator has just enough extra anions to take the electrons of the faces' cut bonds. The insulator was melted and quenched between the faces by the learned potential PET-MAD, with every mass set to 25 u, under restraints that keep the channel whole, its back bonds free of anions, the anions apart and the film unpolarised. Then r²SCAN relaxed it for up to about eight steps at one k-point, with the channel's inner planes held, and lined up the two sides by the potentials at their atoms. The insulator's edges are medians over 6 cells of the glass alone, which PET-MAD quenched and r²SCAN relaxed. They are from PBE0 with 1/ε∞ of exact exchange, in one snapshot of PET-MAD's zero-point and 300 K vibrations. The channel's edges are HSE06's at r²SCAN's lattice, with the valence edge raised as spin–orbit coupling raises r²SCAN's. The code is our DFT code, but for the channel's lattice and spin–orbit shift and the glass's ε∞, which are VASP's.", "check_against_measurements": {"summary": "This method failed its check, against internal photoemission from one group on 12 channels and photoemission from seven groups on silicon. Between channels, a change in the insulator's conduction edge over the channel's valence edge was 0.68 eV off (root mean square), where 0.5 was allowed and predicting no change gives 0.70. A change of insulator was 0.69 eV off for electrons, against 0.64, and 0.87 for holes, against 0.92. Without silica, both were about twice as far off as predicting no change. Against internal photoemission, the conduction edges of insulators other than silica lay 0.5 eV too low on silicon, on average, and 0.5 eV too high on germanium. Barriers for holes were 0.7 eV too high on average, and Al₂O₃'s and HfO₂'s on silicon 0.9 to 2.3 eV too high. Nine of the alloy channels weren't compared, SiGe among them. The channel's gap, which the barrier for electrons subtracts, is unchecked, as are the density, the permittivity and the bonds.", "properties": {}}, "caveats": ["The potential feels no long-range field, and it sets where the ions near the interface end up, and so the interface's dipole. Melting eight pairs again in r²SCAN moved their mean barriers by up to 0.7 eV, and the standard errors leave that out.", "A stack has a gap if r²SCAN gives it over 0.3 eV at its one k-point. The others are averaged in, and the mean is unsound if they are the majority.", "By our own rule, a cell is partly crystallised if its cations' strongest Bragg peak is over half a perfect crystal's. Glassy ones have 0.15 to 0.4 of it, and some lie between.", "The hybrid's gaps of these glasses can miss those of real films by about 2 eV either way. Silica's is 9.9 eV against a measured 8.9 (Afanas'ev and Stesmans, 2000)."], "this_stack": {"electron_barrier_ev": null, "hole_barrier_ev": null, "r2scan_gap_at_one_k_point_ev": 0.115}, "mean_of_all_stacks": {"electron_barrier_ev": null, "hole_barrier_ev": null, "percent_with_a_gap": 30.0}, "partly_crystallised": false, "strongest_bragg_peak_of_the_cations": 0.18, "mean_atom_of_the_channel_faces": {"bonds_to_insulator_anions": 2.0, "bonds_to_insulator_cations": 0.0, "bonds_along_the_face": 0.0, "share_with_under_four_bonds": 0.0}, "largest_force_left_ev_angstrom": 0.097, "quench_ps": 15.0, "structure_from_learned_potential": {"lattice_angstrom": [[10.88, 0.0, 0.0], [0.0, 10.88, 0.0], [0.0, 0.0, 31.743]], "sites_fractional": [["Si", 0.9771, 0.9798, 0.4261], ["Si", 0.2663, 0.2713, 0.4262], ["Si", 0.9616, 0.4769, 0.4286], ["Si", 0.2622, 0.7576, 0.4327], ["Si", 0.4688, 0.9686, 0.4305], ["Si", 0.768, 0.2563, 0.4342], ["Si", 0.4832, 0.4732, 0.4321], ["Si", 0.7688, 0.7677, 0.4267], ["Si", 0.1182, 0.3783, 0.3861], ["Si", 0.371, 0.1189, 0.3867], ["Si", 0.1254, 0.8685, 0.3871], ["Si", 0.3761, 0.6205, 0.3886], ["Si", 0.6245, 0.3648, 0.3888], ["Si", 0.8711, 0.1248, 0.3851], ["Si", 0.6184, 0.8725, 0.3864], ["Si", 0.8635, 0.617, 0.3835], ["Si", 0.9992, 0.2487, 0.343], ["Si", 0.2457, 0.9969, 0.3433], ["Si", 0.9978, 0.7451, 0.3436], ["Si", 0.2479, 0.5016, 0.3438], ["Si", 0.4989, 0.2445, 0.3441], ["Si", 0.7447, 0.9989, 0.3432], ["Si", 0.4977, 0.7453, 0.3436], ["Si", 0.74, 0.4924, 0.3424], ["Si", 0.125, 0.125, 0.2999], ["Si", 0.375, 0.375, 0.2999], ["Si", 0.125, 0.625, 0.2999], ["Si", 0.375, 0.875, 0.2999], ["Si", 0.625, 0.125, 0.2999], ["Si", 0.875, 0.375, 0.2999], ["Si", 0.625, 0.625, 0.2999], ["Si", 0.875, 0.875, 0.2999], ["Si", 0.0, 0.0, 0.2571], ["Si", 0.25, 0.25, 0.2571], ["Si", 0.0, 0.5, 0.2571], ["Si", 0.25, 0.75, 0.2571], ["Si", 0.5, 0.0, 0.2571], ["Si", 0.75, 0.25, 0.2571], ["Si", 0.5, 0.5, 0.2571], ["Si", 0.75, 0.75, 0.2571], ["Si", 0.125, 0.375, 0.2142], ["Si", 0.375, 0.125, 0.2142], ["Si", 0.125, 0.875, 0.2142], ["Si", 0.375, 0.625, 0.2142], ["Si", 0.625, 0.375, 0.2142], ["Si", 0.875, 0.125, 0.2142], ["Si", 0.625, 0.875, 0.2142], ["Si", 0.875, 0.625, 0.2142], ["Si", 0.0, 0.25, 0.1714], ["Si", 0.25, 0.0, 0.1714], ["Si", 0.0, 0.75, 0.1714], ["Si", 0.25, 0.5, 0.1714], ["Si", 0.5, 0.25, 0.1714], ["Si", 0.75, 0.0, 0.1714], ["Si", 0.5, 0.75, 0.1714], ["Si", 0.75, 0.5, 0.1714], ["Si", 0.125, 0.125, 0.1285], ["Si", 0.375, 0.375, 0.1285], ["Si", 0.125, 0.625, 0.1285], ["Si", 0.375, 0.875, 0.1285], ["Si", 0.625, 0.125, 0.1285], ["Si", 0.875, 0.375, 0.1285], ["Si", 0.625, 0.625, 0.1285], ["Si", 0.875, 0.875, 0.1285], ["Si", 0.0026, 0.9972, 0.0851], ["Si", 0.2532, 0.2516, 0.0847], ["Si", 0.0001, 0.5009, 0.0837], ["Si", 0.251, 0.7521, 0.084], ["Si", 0.4974, 0.9993, 0.0849], ["Si", 0.7492, 0.257, 0.0878], ["Si", 0.4996, 0.4999, 0.0837], ["Si", 0.7541, 0.7503, 0.0848], ["Si", 0.133, 0.3803, 0.0414], ["Si", 0.3791, 0.1286, 0.0404], ["Si", 0.129, 0.8771, 0.0389], ["Si", 0.3746, 0.6268, 0.0402], ["Si", 0.6343, 0.3785, 0.0415], ["Si", 0.8818, 0.139, 0.0483], ["Si", 0.6275, 0.8768, 0.0431], ["Si", 0.8837, 0.6334, 0.0392], ["Si", 0.0198, 0.2386, 0.0008], ["Si", 0.2276, 0.0308, 0.9968], ["Si", 0.0345, 0.732, 0.9924], ["Si", 0.2385, 0.5176, 0.994], ["Si", 0.5354, 0.2295, 0.9997], ["Si", 0.743, 0.03, 0.0082], ["Si", 0.5215, 0.7338, 0.9991], ["Si", 0.7353, 0.5291, 0.9979], ["O", 0.1889, 0.635, 0.7397], ["O", 0.0018, 0.5118, 0.706], ["O", 0.4173, 0.2421, 0.6104], ["O", 0.6908, 0.8071, 0.5651], ["O", 0.1184, 0.2077, 0.5582], ["O", 0.7785, 0.949, 0.5111], ["Ga", 0.5742, 0.7287, 0.5989], ["Ga", 0.203, 0.3037, 0.5176], ["Ga", 0.9816, 0.3041, 0.6437], ["O", 0.4811, 0.7836, 0.9529], ["O", 0.0719, 0.8517, 0.7135], ["O", 0.2554, 0.8347, 0.7825], ["O", 0.3232, 0.4687, 0.5977], ["Ga", 0.3209, 0.6525, 0.6995], ["O", 0.5049, 0.0464, 0.9078], ["O", 0.9968, 0.7863, 0.9471], ["O", 0.2974, 0.0217, 0.5862], ["Ga", 0.8737, 0.8937, 0.9305], ["O", 0.7358, 0.3894, 0.8307], ["Ga", 0.9244, 0.0269, 0.5186], ["O", 0.1223, 0.6538, 0.8364], ["O", 0.8457, 0.9838, 0.9768], ["Ga", 0.5928, 0.7798, 0.9112], ["O", 0.482, 0.6324, 0.5598], ["O", 0.1199, 0.132, 0.9878], ["Ga", 0.1998, 0.2065, 0.7053], ["O", 0.9412, 0.5236, 0.8932], ["O", 0.4928, 0.4128, 0.7722], ["Ge", 0.7835, 0.7561, 0.5239], ["O", 0.1903, 0.0458, 0.6861], ["Ge", 0.4315, 0.3639, 0.5742], ["O", 0.2257, 0.0478, 0.7667], ["O", 0.968, 0.0871, 0.7159], ["O", 0.9676, 0.3047, 0.9602], ["O", 0.8432, 0.3055, 0.6742], ["O", 0.1459, 0.3177, 0.6586], ["Ga", 0.0718, 0.4941, 0.8556], ["O", 0.9211, 0.4039, 0.5985], ["Ga", 0.2018, 0.9646, 0.8208], ["O", 0.4897, 0.2897, 0.9572], ["Ge", 0.7063, 0.2335, 0.6825], ["O", 0.132, 0.8966, 0.625], ["Ga", 0.8833, 0.371, 0.9172], ["O", 0.8699, 0.365, 0.4451], ["Ga", 0.8009, 0.7648, 0.6442], ["O", 0.5704, 0.08, 0.5595], ["Ge", 0.4444, 0.0939, 0.5914], ["O", 0.1354, 0.3014, 0.7471], ["O", 0.4717, 0.668, 0.723], ["Ge", 0.021, 0.4118, 0.7476], ["Ge", 0.8753, 0.1545, 0.7516], ["Ga", 0.6475, 0.0615, 0.5074], ["O", 0.0395, 0.9035, 0.8221], ["O", 0.3713, 0.374, 0.4381], ["O", 0.879, 0.8675, 0.433], ["O", 0.8443, 0.7283, 0.8542], ["O", 0.5226, 0.0199, 0.4734], ["Ga", 0.0205, 0.6804, 0.7208], ["O", 0.3821, 0.5859, 0.8105], ["O", 0.8515, 0.7262, 0.6981], ["Ga", 0.1283, 0.0601, 0.5882], ["Ga", 0.1818, 0.2527, 0.8571], ["O", 0.949, 0.744, 0.5277], ["O", 0.8847, 0.1442, 0.8069], ["Ga", 0.3829, 0.3523, 0.9202], ["O", 0.3372, 0.983, 0.8565], ["O", 0.7219, 0.7268, 0.4733], ["Ga", 0.5358, 0.0193, 0.8496], ["O", 0.2946, 0.4621, 0.9512], ["O", 0.5838, 0.3288, 0.6832], ["Ga", 0.0401, 0.7902, 0.5818], ["Ga", 0.9748, 0.307, 0.5529], ["O", 0.717, 0.1492, 0.7331], ["Ga", 0.2427, 0.4559, 0.65], ["Ga", 0.8871, 0.3288, 0.8198], ["Ga", 0.8248, 0.5556, 0.5932], ["O", 0.3692, 0.209, 0.7224], ["O", 0.1632, 0.6789, 0.5607], ["O", 0.5834, 0.3988, 0.5647], ["Ga", 0.4546, 0.3572, 0.7181], ["O", 0.4011, 0.7773, 0.6123], ["O", 0.1209, 0.0998, 0.8485], ["Ga", 0.8467, 0.0712, 0.6095], ["O", 0.9936, 0.5721, 0.4646], ["Ga", 0.0254, 0.9753, 0.6722], ["Ga", 0.3156, 0.6451, 0.5883], ["Ga", 0.592, 0.533, 0.5295], ["Ga", 0.3709, 0.1407, 0.7762], ["O", 0.7885, 0.5048, 0.9507], ["Ga", 0.78, 0.75, 0.7496], ["O", 0.0026, 0.1323, 0.6292], ["O", 0.7365, 0.901, 0.7687], ["O", 0.1995, 0.2232, 0.4677], ["O", 0.0114, 0.0415, 0.4708], ["O", 0.6636, 0.658, 0.7825], ["Ge", 0.6436, 0.3011, 0.8651], ["O", 0.8671, 0.1592, 0.5562], ["O", 0.2071, 0.6983, 0.4745], ["O", 0.7523, 0.7743, 0.9333], ["O", 0.6995, 0.1072, 0.6449], ["O", 0.6996, 0.6226, 0.6256], ["O", 0.759, 0.5809, 0.5386], ["Ge", 0.5943, 0.9741, 0.6698], ["O", 0.2751, 0.985, 0.9504], ["O", 0.8641, 0.9982, 0.8876], ["Ga", 0.2415, 0.6685, 0.7942], ["O", 0.1346, 0.6223, 0.9829], ["O", 0.0752, 0.4187, 0.5242], ["Ge", 0.2177, 0.915, 0.7309], ["O", 0.2284, 0.4203, 0.8591], ["O", 0.7397, 0.287, 0.9084], ["O", 0.618, 0.6207, 0.9914], ["O", 0.6399, 0.8385, 0.6453], ["O", 0.2303, 0.6262, 0.6486], ["O", 0.4889, 0.3797, 0.8722], ["O", 0.0023, 0.4594, 0.8009], ["O", 0.8834, 0.3185, 0.756], ["O", 0.722, 0.1899, 0.4765], ["Ga", 0.6827, 0.7257, 0.8349], ["O", 0.9279, 0.6893, 0.611], ["Ge", 0.3473, 0.0561, 0.9075], ["Ga", 0.3064, 0.9002, 0.6375], ["O", 0.6081, 0.1671, 0.8378], ["O", 0.4937, 0.0259, 0.7853], ["Ga", 0.9832, 0.7462, 0.8235], ["O", 0.4581, 0.0109, 0.6408], ["O", 0.3224, 0.2504, 0.8158], ["O", 0.2872, 0.2114, 0.9046], ["O", 0.3198, 0.8434, 0.6946], ["O", 0.6388, 0.6311, 0.8818], ["O", 0.3462, 0.4628, 0.6947], ["Ga", 0.9609, 0.0403, 0.8465], ["Ga", 0.618, 0.9975, 0.7473], ["O", 0.6373, 0.123, 0.9902], ["O", 0.591, 0.8573, 0.8571], ["O", 0.5455, 0.5169, 0.4749], ["O", 0.8814, 0.9281, 0.64], ["Ga", 0.3855, 0.4111, 0.8238], ["O", 0.0019, 0.3147, 0.8657], ["O", 0.3633, 0.3269, 0.5269], ["Ga", 0.8051, 0.6273, 0.9055], ["Ga", 0.0841, 0.6297, 0.5082], ["Ga", 0.5118, 0.5854, 0.769], ["O", 0.365, 0.8649, 0.4421], ["O", 0.0202, 0.956, 0.56], ["O", 0.9317, 0.6999, 0.7713]]}, "structure_after_r2scan": {"lattice_angstrom": [[10.88, 0.0, 0.0], [0.0, 10.88, 0.0], [0.0, 0.0, 31.743]], "sites_fractional": [["Si", 0.9768, 0.9796, 0.4286], ["Si", 0.2693, 0.2626, 0.4248], ["Si", 0.9706, 0.476, 0.4321], ["Si", 0.2647, 0.7757, 0.4308], ["Si", 0.4761, 0.9787, 0.4285], ["Si", 0.7683, 0.2607, 0.4364], ["Si", 0.4754, 0.4717, 0.4316], ["Si", 0.7701, 0.7669, 0.4266], ["Si", 0.1187, 0.3754, 0.3869], ["Si", 0.3771, 0.1212, 0.3833], ["Si", 0.1245, 0.8772, 0.3858], ["Si", 0.3713, 0.6233, 0.3893], ["Si", 0.6241, 0.367, 0.3897], ["Si", 0.8711, 0.1266, 0.3875], ["Si", 0.6222, 0.8737, 0.3859], ["Si", 0.8719, 0.6174, 0.3853], ["Si", 0.9985, 0.2482, 0.344], ["Si", 0.2478, 0.9997, 0.3424], ["Si", 0.9994, 0.7471, 0.3441], ["Si", 0.2466, 0.501, 0.3447], ["Si", 0.503, 0.2489, 0.3434], ["Si", 0.7479, 0.0008, 0.344], ["Si", 0.4974, 0.7454, 0.3444], ["Si", 0.744, 0.4946, 0.3442], ["Si", 0.125, 0.125, 0.2999], ["Si", 0.375, 0.375, 0.2999], ["Si", 0.125, 0.625, 0.2999], ["Si", 0.375, 0.875, 0.2999], ["Si", 0.625, 0.125, 0.2999], ["Si", 0.875, 0.375, 0.2999], ["Si", 0.625, 0.625, 0.2999], ["Si", 0.875, 0.875, 0.2999], ["Si", 0.0, 0.0, 0.2571], ["Si", 0.25, 0.25, 0.2571], ["Si", 0.0, 0.5, 0.2571], ["Si", 0.25, 0.75, 0.2571], ["Si", 0.5, 0.0, 0.2571], ["Si", 0.75, 0.25, 0.2571], ["Si", 0.5, 0.5, 0.2571], ["Si", 0.75, 0.75, 0.2571], ["Si", 0.125, 0.375, 0.2142], ["Si", 0.375, 0.125, 0.2142], ["Si", 0.125, 0.875, 0.2142], ["Si", 0.375, 0.625, 0.2142], ["Si", 0.625, 0.375, 0.2142], ["Si", 0.875, 0.125, 0.2142], ["Si", 0.625, 0.875, 0.2142], ["Si", 0.875, 0.625, 0.2142], ["Si", 0.0, 0.25, 0.1714], ["Si", 0.25, 0.0, 0.1714], ["Si", 0.0, 0.75, 0.1714], ["Si", 0.25, 0.5, 0.1714], ["Si", 0.5, 0.25, 0.1714], ["Si", 0.75, 0.0, 0.1714], ["Si", 0.5, 0.75, 0.1714], ["Si", 0.75, 0.5, 0.1714], ["Si", 0.125, 0.125, 0.1285], ["Si", 0.375, 0.375, 0.1285], ["Si", 0.125, 0.625, 0.1285], ["Si", 0.375, 0.875, 0.1285], ["Si", 0.625, 0.125, 0.1285], ["Si", 0.875, 0.375, 0.1285], ["Si", 0.625, 0.625, 0.1285], ["Si", 0.875, 0.875, 0.1285], ["Si", 0.002, 0.9968, 0.0856], ["Si", 0.2526, 0.2509, 0.0849], ["Si", 0.0001, 0.5002, 0.0843], ["Si", 0.2498, 0.7512, 0.0844], ["Si", 0.4973, 0.999, 0.0853], ["Si", 0.7492, 0.2563, 0.0881], ["Si", 0.4986, 0.4999, 0.0844], ["Si", 0.753, 0.7506, 0.0851], ["Si", 0.1301, 0.3776, 0.0417], ["Si", 0.3766, 0.126, 0.0407], ["Si", 0.1258, 0.8741, 0.0393], ["Si", 0.3711, 0.624, 0.0407], ["Si", 0.6299, 0.3758, 0.0424], ["Si", 0.8793, 0.136, 0.0488], ["Si", 0.6256, 0.8759, 0.0433], ["Si", 0.8814, 0.6313, 0.04], ["Si", 0.0168, 0.235, 0.0023], ["Si", 0.2237, 0.0279, 0.9987], ["Si", 0.0305, 0.7274, 0.994], ["Si", 0.2349, 0.5144, 0.9953], ["Si", 0.5313, 0.2273, 0.0007], ["Si", 0.7398, 0.0292, 0.0089], ["Si", 0.5177, 0.732, 0.0012], ["Si", 0.7299, 0.5276, 0.0012], ["O", 0.1836, 0.6214, 0.7407], ["O", 0.9944, 0.4996, 0.707], ["O", 0.4033, 0.2308, 0.6089], ["O", 0.6898, 0.7966, 0.568], ["O", 0.1029, 0.1833, 0.5623], ["O", 0.7638, 0.9354, 0.5097], ["Ga", 0.5693, 0.7172, 0.6002], ["Ga", 0.1707, 0.2566, 0.5128], ["Ga", 0.9738, 0.2874, 0.6416], ["O", 0.4752, 0.7794, 0.9545], ["O", 0.0673, 0.8364, 0.7156], ["O", 0.2512, 0.8203, 0.7844], ["O", 0.3099, 0.4596, 0.5951], ["Ga", 0.313, 0.6366, 0.6998], ["O", 0.5016, 0.0386, 0.9099], ["O", 0.9897, 0.7774, 0.948], ["O", 0.2914, 0.0037, 0.5892], ["Ga", 0.8673, 0.8854, 0.9325], ["O", 0.729, 0.3745, 0.8303], ["Ga", 0.9155, 0.9958, 0.5208], ["O", 0.1151, 0.6377, 0.8375], ["O", 0.8397, 0.9845, 0.9759], ["Ga", 0.5861, 0.7688, 0.9131], ["O", 0.4762, 0.6258, 0.5605], ["O", 0.1172, 0.1295, 0.9886], ["Ga", 0.1938, 0.1967, 0.7041], ["O", 0.9291, 0.5067, 0.893], ["O", 0.4857, 0.4011, 0.7715], ["Ge", 0.7706, 0.7494, 0.5233], ["O", 0.1807, 0.0338, 0.688], ["Ge", 0.4057, 0.3465, 0.5697], ["O", 0.2201, 0.0334, 0.7684], ["O", 0.9523, 0.0633, 0.7186], ["O", 0.964, 0.2964, 0.9603], ["O", 0.8398, 0.2906, 0.6747], ["O", 0.1372, 0.3056, 0.6572], ["Ga", 0.0652, 0.4771, 0.8566], ["O", 0.9086, 0.3806, 0.5955], ["Ga", 0.1995, 0.9514, 0.823], ["O", 0.4858, 0.2843, 0.9571], ["Ge", 0.7031, 0.2197, 0.6841], ["O", 0.1268, 0.8804, 0.6282], ["Ga", 0.8648, 0.3681, 0.9234], ["O", 0.8623, 0.3769, 0.444], ["Ga", 0.795, 0.7423, 0.6458], ["O", 0.5611, 0.0668, 0.5598], ["Ge", 0.4366, 0.0817, 0.5923], ["O", 0.1235, 0.2851, 0.7459], ["O", 0.4654, 0.6503, 0.7219], ["Ge", 0.0104, 0.3969, 0.7479], ["Ge", 0.8665, 0.1382, 0.7543], ["Ga", 0.6469, 0.0655, 0.5081], ["O", 0.0373, 0.8886, 0.8238], ["O", 0.3676, 0.3689, 0.4392], ["O", 0.8819, 0.8637, 0.4354], ["O", 0.837, 0.7138, 0.8547], ["O", 0.5264, 0.0388, 0.4707], ["Ga", 0.014, 0.6657, 0.723], ["O", 0.3771, 0.574, 0.8106], ["O", 0.8449, 0.7084, 0.6997], ["Ga", 0.1211, 0.0398, 0.5916], ["Ga", 0.1781, 0.2405, 0.8576], ["O", 0.9364, 0.7447, 0.5272], ["O", 0.8792, 0.1297, 0.8092], ["Ga", 0.3759, 0.3474, 0.9216], ["O", 0.3359, 0.9759, 0.8581], ["O", 0.7182, 0.7176, 0.4719], ["Ga", 0.5284, 0.008, 0.8519], ["O", 0.2878, 0.4588, 0.9515], ["O", 0.5778, 0.3112, 0.6834], ["Ga", 0.035, 0.7753, 0.5869], ["Ga", 0.9457, 0.2667, 0.551], ["O", 0.7082, 0.1377, 0.735], ["Ga", 0.2353, 0.4431, 0.6481], ["Ga", 0.8824, 0.3166, 0.8214], ["Ga", 0.8184, 0.5379, 0.5913], ["O", 0.361, 0.1978, 0.7221], ["O", 0.1585, 0.6791, 0.56], ["O", 0.5572, 0.3816, 0.5589], ["Ga", 0.4482, 0.3451, 0.7177], ["O", 0.3972, 0.7644, 0.6148], ["O", 0.118, 0.0848, 0.8506], ["Ga", 0.8384, 0.0453, 0.6127], ["O", 0.0256, 0.5543, 0.4701], ["Ga", 0.017, 0.9602, 0.6755], ["Ga", 0.3105, 0.637, 0.5881], ["Ga", 0.5801, 0.5233, 0.5289], ["Ga", 0.3635, 0.1294, 0.7761], ["O", 0.7806, 0.4994, 0.9531], ["Ga", 0.7741, 0.7379, 0.751], ["O", 0.9906, 0.1125, 0.6323], ["O", 0.7315, 0.8914, 0.7678], ["O", 0.2077, 0.1873, 0.4625], ["O", 0.0081, 0.0301, 0.4757], ["O", 0.6543, 0.65, 0.7835], ["Ge", 0.6357, 0.2893, 0.8654], ["O", 0.8449, 0.1244, 0.5597], ["O", 0.2026, 0.7433, 0.4752], ["O", 0.7462, 0.7656, 0.934], ["O", 0.6956, 0.0876, 0.6481], ["O", 0.6947, 0.6055, 0.6252], ["O", 0.7471, 0.5714, 0.5383], ["Ge", 0.5891, 0.9593, 0.6712], ["O", 0.2683, 0.9789, 0.9517], ["O", 0.8552, 0.9792, 0.8866], ["Ga", 0.2344, 0.6542, 0.7957], ["O", 0.1302, 0.618, 0.9839], ["O", 0.0247, 0.3407, 0.5093], ["Ge", 0.2122, 0.901, 0.7331], ["O", 0.2267, 0.4104, 0.8596], ["O", 0.7321, 0.2763, 0.9086], ["O", 0.6148, 0.6196, 0.9923], ["O", 0.635, 0.8221, 0.6476], ["O", 0.2246, 0.614, 0.6483], ["O", 0.4836, 0.3687, 0.8722], ["O", 0.9941, 0.4493, 0.8004], ["O", 0.8752, 0.3023, 0.7571], ["O", 0.7317, 0.1957, 0.4809], ["Ga", 0.6744, 0.7144, 0.8367], ["O", 0.9231, 0.6676, 0.6114], ["Ge", 0.3441, 0.0494, 0.9099], ["Ga", 0.3026, 0.8873, 0.6396], ["O", 0.5988, 0.1551, 0.8383], ["O", 0.4858, 0.0149, 0.7847], ["Ga", 0.9777, 0.7329, 0.8255], ["O", 0.4543, 0.0013, 0.6424], ["O", 0.3138, 0.2403, 0.8149], ["O", 0.2843, 0.204, 0.905], ["O", 0.3147, 0.8317, 0.6964], ["O", 0.6319, 0.6202, 0.8835], ["O", 0.3385, 0.4473, 0.6929], ["Ga", 0.9588, 0.0258, 0.8483], ["Ga", 0.6104, 0.9864, 0.7479], ["O", 0.6348, 0.1228, 0.9907], ["O", 0.5837, 0.8463, 0.8585], ["O", 0.5322, 0.5207, 0.4748], ["O", 0.8765, 0.904, 0.6423], ["Ga", 0.3788, 0.3995, 0.8248], ["O", 0.0078, 0.3024, 0.8628], ["O", 0.3266, 0.3012, 0.526], ["Ga", 0.7998, 0.6192, 0.907], ["Ga", 0.0814, 0.6711, 0.5046], ["Ga", 0.5056, 0.5733, 0.7693], ["O", 0.3735, 0.875, 0.4401], ["O", 0.0108, 0.9364, 0.564], ["O", 0.9255, 0.6905, 0.7729]]}, "definitions": "The barrier for holes is the channel's valence edge less the insulator's, and that for electrons is the insulator's conduction edge less the channel's. By our own rule, the glass's valence edge passes over one filled level for every 20 anions, which in oxides usually puts it 0.2 to 0.7 eV under the highest, and with nitrogen can put it further. Its conduction edge passes over up to as many empty levels that are spread over fewer than ten atoms.", "notes_on_the_results": {"why_null": "Most of this design's stacks have no gap, so charge can cross their interfaces and pin the line-up. The mean barriers are left null, as are those of each stack with no gap."}, "run_times": ["r²SCAN and HSE06 on the channel's crystal in our DFT code (8 atoms): 26 s on 16 vCPUs (Intel Xeon).", "melt, quench and vibrations of the glass with PET-MAD, 6 runs (117 atoms): 2,057 to 2,194 s each on 4 vCPUs (AMD EPYC).", "r²SCAN relaxation of the glass in our DFT code, 6 runs (117 atoms): 357 to 441 s each on 16 vCPUs (Intel Xeon).", "levels of the glass in our DFT code, once with HSE06 and twice with dielectric-dependent PBE0, 6 runs (117 atoms): 506 to 1,132 s each on 16 vCPUs (Intel Xeon).", "melt and quench of the insulator on the channel with PET-MAD, 10 runs (234 atoms): 721 to 1,698 s each on 16 vCPUs (AMD EPYC, Intel Xeon).", "r²SCAN relaxation of the stack in our DFT code, 10 runs (234 atoms): 121 to 409 s each on 16 vCPUs (AMD EPYC, Intel Xeon)."]}